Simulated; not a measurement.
{"formula": "Sr2Cu3AgSb4", "space_group": "P-4m2", "property": "plasma frequency and Fermi velocity", "method": {"name": "r²SCAN", "program": "The DFT code and BoltzTraP2 26.3.1", "known_error": "In our tests on 28 metals, its plasma frequencies missed the measured ones by 13% in the median and were mostly too high, most of all in the magnets Fe and FeSn, at 1.7 and 2.6 times the measured."}, "notes": ["BoltzTraP2 interpolated the bands from 1440 irreducible k-points. The sums over the Fermi surface are at 300 K, without spin–orbit coupling. The plasma frequency is Drude's, unscreened. All electrons are taken to have one mean free path λ, which isn't calculated. Correlations that make electrons heavier are left out."], "structure": {"cell": {"a": 4.599, "c": 11.02}, "sites": [["Sr", "2g", 0, 0.5, 0.2432], ["Cu", "1a", 0, 0, 0], ["Cu", "2g", 0, 0.5, 0.6281], ["Ag", "1b", 0.5, 0.5, 0], ["Sb", "1c", 0.5, 0.5, 0.5], ["Sb", "1d", 0, 0, 0.5], ["Sb", "2g", 0, 0.5, 0.8605]], "relaxed_in": "r²SCAN", "starting_structure": "a calculated one from the Alexandria database"}, "values": {"plasma_frequency_eV": 4.4, "rms_fermi_velocity_1e5_m_per_s": 7.46, "resistivity_times_mean_free_path_1e-16_ohm_m2": 20.5, "lowest_plasma_frequency_eV": 2.32, "highest_plasma_frequency_eV": 5.14, "resistivity_times_mean_free_path_along_best_axis_1e-16_ohm_m2": 15.6, "resistivity_times_mean_free_path_along_worst_axis_1e-16_ohm_m2": 55.9}, "ground_state": {"method": "r²SCAN", "program": "dft", "energy_above_hull_meV_per_atom": 16, "magnetic_order": "none"}, "notes_on_the_results": {"notes": ["The plasma frequency is 5.14 eV in the ab plane and 2.32 along c, with a root mean square of 4.40. On their own k-mesh, these sums have 0.31 states per eV and atom at the Fermi level.", "The resistivity times λ is 15.6 × 10⁻¹⁶ Ω m² in the ab plane and 55.9 along c, with a harmonic mean of 20.5."]}, "run_times": {"this_property": ["r²SCAN single point with band energies (10 atoms, 196 k-points, bands at 40 k-points): 30 s on 4 vCPUs (AMD EPYC).", "r²SCAN single point with band energies, 9 runs (10 atoms, 196 k-points): from 22 s (bands at 98 k-points) to 52 s (bands at 320 k-points) on 16 vCPUs (AMD EPYC), summing to 5.2 min.", "BoltzTraP2, band interpolation and Boltzmann transport, 5 runs (10 atoms, 6 bands): from 8 s (98 irreducible k-points) to 22 s (1,440 irreducible k-points) on 4 vCPUs (AMD EPYC), summing to 58 s.", "Together these used 89 vCPU-minutes."]}}